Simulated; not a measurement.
{"formula": "Sc2MgNi2", "space_group": "Immm", "property": "optical response and colour of a metal", "method": {"name": "r²SCAN", "program": "dft", "known_error": "In our tests on 21 metals, its reflectance near 633 nm missed the measured one by 4 percentage points in the median, but by 19 to 28 in copper, TiN and AuAl₂, and in an earlier test by 38 in VN."}, "notes": ["The spectrum is that of independent particles, without local fields or spin–orbit coupling. The free electrons' damping isn't calculated, but taken as 0.1 eV. The transitions between bands are smeared by 0.1 eV, and their lifetimes, which would smooth peaks and dips, are left out.", "A reflectance is a flat surface's at normal incidence, and the colour is that of its mirror reflection in daylight. They and ε are means over polarisations. The film is free-standing and has that mean ε, and the sunlight is AM1.5G. The sphere is far smaller than the wavelength, and a value for a range is a mean over photon energy. The dip is the lowest clear local minimum from 390 to 750 nm, and its place is only rough.", "The lowest plasmon is taken as the first energy at which ε₁ rises through zero with an ε₂ under 2, or under 5 if that zero is sharp. The strongest peak of energy loss can lie far higher. Over 8 eV ε₁ often grazes zero, so the plasmon can be many eV wide, and another zero could have counted. Its energy hasn't been tested against measurement."], "caution": "The crystal's structure or ground state is in some doubt; see the notes after the results.", "structure": {"cell": {"a": 4.227, "b": 5.359, "c": 7.477}, "sites": [["Sc", "4i", 0, 0, 0.2932], ["Mg", "2b", 0, 0.5, 0.5], ["Ni", "4g", 0, 0.2834, 0]], "relaxed_in": "r²SCAN", "starting_structure": "a calculated one from the Alexandria database"}, "values": {"unscreened_plasma_energy_of_free_electrons_eV": 4.17, "least_unscreened_plasma_energy_over_polarisations_eV": 3.12, "polarisation_of_plasmon_and_onset": "along a", "lowest_plasmon_eV": 12.88, "interband_onset_eV": null, "reflectance_percent": {"450 nm": 49, "550 nm": 51, "633 nm": 56, "650 nm": 55}, "permittivity_at_633_nm": {"ε1": -2.8, "ε2": 19}, "dip_in_reflectance": {"wavelength_nm": 480, "reflectance_percent": 48}, "interband_ε2": {"0.5 eV": 45, "0.75 eV": 35, "1 eV": 32, "1.25 eV": 26, "1.5 eV": 21, "2 eV": 18, "3 eV": 14, "5 eV": 5.9}, "plasmonic_quality_−ε1/ε2_at_633_nm": 0.15, "colour_CIELAB": {"L*": 77, "a*": 3, "b*": 3, "C*": 4}, "sunlight_absorbed_by_an_opaque_piece_percent": 41, "daylight_through_a_10_nm_film_percent": 28, "width_of_hyperbolic_range_eV": 0.0, "absorption_of_a_small_sphere_in_water_um2_per_um3": {"400 to 700 nm": 17, "700 to 1350 nm": 6.4}, "mean_interband_ε2_from_800_to_2500_nm": 31}, "ground_state": {"method": "r²SCAN", "program": "dft", "energy_above_hull_meV_per_atom": 43, "magnetic_order": "none"}, "notes_on_the_results": {"notes": ["The free electrons' plasma energy is 4.17 eV (5.6 along a, 3.1 along b and 3.4 along c). The plasmon is given for light polarised along a, where the crystal conducts best. That polarisation's ε₁ first rises through zero at 2.25 eV, but with an ε₂ of 9.4 that is too damped to count as a plasmon. The lowest zero that is sharp, or has little loss, is the plasmon at 12.88 eV.", "For light polarised along a, the ε₂ of the transitions between bands is already over 1 at 0.3 eV, the lowest energy that is looked at, so no onset is given. A clear window, in which it stays under 1 just above the plasmon, is looked for only where the plasmon lies under 5 eV.", "At 633 nm, by axis, ε is −2.3 + 11i along a, −7.9 + 21i along b and 1.9 + 24i along c. Depending on the polarisation, it reflects 49% along a, 63% along b and 56% along c, a contrast of 14 points.", "The absorption of a small sphere of it in water has no strong, clear peak between 0.5 and 5 eV, but rises to 88 μm² per μm³ by 5 eV. The sphere's plasmon needs ε₁ near −3.5 and a small ε₂.", "From 2.25 eV to 3.03 eV, ε₁ is negative for one polarisation and positive for another, and that is the widest of several such stretches. But to count as hyperbolic it has to be larger in size than ε₂ in both, and no such range is 0.05 eV wide. Within that stretch it comes nearest at 2.64 eV, where ε is 3.5 + 11i along a, −5.2 + 13i along b and 0.67 + 16i along c.", "The remaining notes are on the crystal's structure and ground state.", "Another structure of this formula, one built by analogy with a form of Y₂MgNi₂, in space group P4/mbm, lies 20 meV per atom below the crystal."]}, "run_times": {"this_property": ["r²SCAN single point with independent-particle optics (5 atoms, 640 k-points, 320-point k-mesh for the optics, 81 bands, k·p interpolation between the k-points): 72 s on 4 vCPUs (Intel Xeon)."]}}